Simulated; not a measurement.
{"formula": "Ag2Zn7", "space_group": "Cmcm", "property": "plasma frequency and Fermi velocity", "method": {"name": "r²SCAN", "program": "The DFT code and BoltzTraP2 26.3.1", "known_error": "In our tests on 28 metals, its plasma frequencies missed the measured ones by 13% in the median and were mostly too high, most of all in the magnets Fe and FeSn, at 1.7 and 2.6 times the measured."}, "notes": ["BoltzTraP2 interpolated the bands from 2496 irreducible k-points. The sums over the Fermi surface are at 300 K, without spin–orbit coupling. The plasma frequency is Drude's, unscreened. All electrons are taken to have one mean free path λ, which isn't calculated. Correlations that make electrons heavier are left out."], "caution": "The crystal's structure or ground state is in some doubt; see the notes after the results.", "structure": {"cell": {"a": 8.423, "b": 4.831, "c": 13.016}, "sites": [["Ag", "8f", 0, 0.1768, 0.0884], ["Zn", "4c", 0, 0.8162, 0.25], ["Zn", "8g", 0.1781, 0.3479, 0.25], ["Zn", "16h", 0.1688, 0.3305, 0.5833]], "relaxed_in": "r²SCAN", "starting_structure": "a calculated one from the Open Quantum Materials Database"}, "values": {"plasma_frequency_eV": 7.29, "rms_fermi_velocity_1e5_m_per_s": 13.0, "resistivity_times_mean_free_path_1e-16_ohm_m2": 12.6, "lowest_plasma_frequency_eV": 6.58, "highest_plasma_frequency_eV": 8.3, "resistivity_times_mean_free_path_along_best_axis_1e-16_ohm_m2": 10.7, "resistivity_times_mean_free_path_along_worst_axis_1e-16_ohm_m2": 14.4}, "ground_state": {"method": "r²SCAN", "program": "dft", "energy_above_hull_meV_per_atom": 0, "magnetic_order": "none"}, "notes_on_the_results": {"notes": ["The plasma frequency is 8.30 eV along c, 6.87 along b and 6.58 along a, with a root mean square of 7.29. On their own k-mesh, these sums have 0.18 states per eV and atom at the Fermi level.", "The resistivity times λ is 10.7 × 10⁻¹⁶ Ω m² along c, 13.3 along b and 14.4 along a, with a harmonic mean of 12.6.", "The remaining notes are on the crystal's structure and ground state.", "The crystal's relaxation moved far from the starting structure."]}, "run_times": {"this_property": ["r²SCAN single point with band energies, 16 runs (18 atoms, 192 k-points): from 13 s (bands at 62 k-points) to 79 s (bands at 320 k-points) on 16 vCPUs, summing to 9.6 min.", "BoltzTraP2, band interpolation and Boltzmann transport, 5 runs (18 atoms, 10 bands): from 14 s (400 irreducible k-points) to 41 s (2,496 irreducible k-points) on 4 vCPUs (AMD EPYC), summing to 1.7 min.", "Together these used 2.7 vCPU-hours."]}}